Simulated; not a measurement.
{"formula": "Zr4Cr4Si7", "space_group": "I4/mmm", "property": "surface energy and work function", "of": {"face": "(2 1 0)", "terminations": ["Zr (out of ZrCr2), with Si (out of ZrSi2) at 0.41 Å, Si (out of ZrSi2) at 0.95 Å, Zr (out of ZrCr2) at 1.36 Å, Zr (out of ZrSi) at 1.51 Å, Zr (out of ZrSi2) at 1.63 Å, 2 Si at 2.18 Å, 2 Cr at 2.51 Å, Si (out of ZrSi2) at 2.64 Å, Si (out of ZrSi) at 2.88 Å and ZrCr2 at 3.04 Å beneath it as cut", "Zr (out of ZrSi), with ZrSi (out of ZrSi2) at 0.13 Å, 2 Cr at 1.00 Å, 2 Si (out of ZrSi2) at 1.16 Å, Si (out of ZrSi) at 1.36 Å, 2 Cr (out of ZrCr2) at 1.55 Å, Si at 1.73 Å, ZrSi (out of ZrSi2) at 1.88 Å, ZrSi (out of ZrSi2) at 2.44 Å, Si at 2.59 Å, 2 Cr (out of ZrCr2) at 2.77 Å and ZrSi at 2.97 Å beneath it as cut"]}, "method": {"name": "r²SCAN on a slab", "program": "dft"}, "notes": ["The cut isn't flat, but goes round some atoms.", "The cut breaks 18.9 Zr–Si (2.73 to 2.90 Å), 15.6 Zr–Zr (3.24 to 3.68 Å), 10.4 Cr–Si (2.47 to 2.51 Å), 7.8 Zr–Cr (3.16 Å) and 0.7 Si–Si (2.37 Å) bonds per nm², for the two new faces together.", "The slab's two sides differ, so its energy and stress are their means, and any pair of numbers is in the order of the terminations.", "The slab is bare and stoichiometric. A learned potential (PET-OMat) chose its cut and starting positions, from which r²SCAN relaxed it, with its middle held.", "The remaining notes are on the crystal's structure and ground state.", "r²SCAN puts the magnetic metals Cr, Fe and Co too low in energy beside many of their compounds, so one that has been made can seem unstable, most of all where that element is among its competing phases.", "r²SCAN can give a metal moments that are too large, or that the real one lacks, and can choose the wrong order."], "caution": "Some of these results are doubtful; see the notes after them.", "structure": {"cell": {"a": 13.378, "c": 5.129}, "sites": [["Zr", "8h", 0.3636, 0.3636, 0], ["Zr", "8i", 0.1944, 0, 0], ["Cr", "16k", 0.1479, 0.6479, 0.25], ["Si", "4e", 0, 0, 0.2494], ["Si", "8h", 0.2056, 0.2056, 0], ["Si", "8i", 0.4113, 0, 0], ["Si", "8j", 0.2115, 0.5, 0]], "relaxed_in": "r²SCAN", "starting_structure": "a calculated one from the Materials Cloud three-dimensional crystals database, as copied in the data set Massive Atomic Diversity", "slab": {"atoms": 120, "thickness_A": 12.0, "surface_cell": {"a": 5.13, "b": 29.91, "gamma": 90.0}}}, "values": {"mean_surface_energy_J_per_m2": null, "work_function_eV": null}, "ground_state": {"method": "r²SCAN", "program": "dft", "energy_above_hull_meV_per_atom": 26, "magnetic_order": "antiferromagnetic"}, "notes_on_the_results": {"notes": ["The slab, or the cell that it's set against, may not have kept the crystal's state of spins and orbitals. So its figures are unreliable, and none is given as a value."], "on_the_method": {"known_error": "None applies, since it gives no value."}}, "run_times": {"this_property": ["The learned potential PET-OMat, first guess at the structure, which DFT may not use (60 atoms): 9 s on 4 vCPUs (Intel Xeon).", "The learned potential PET-OMat, screening and relaxations of candidate slabs, 6 runs: from 8 s (at most 96 atoms) to 2.1 min (at most 159 atoms, 2 faces) on 16 vCPUs (AMD EPYC), summing to 7.1 min.", "r²SCAN relaxation in a fixed cell, 2 runs (spin-polarised, cell with vacuum): 3.9 min (60 atoms, 24 k-points, 6 steps) and 7.4 min (120 atoms, 16 k-points, 5 steps) on 16 vCPUs (AMD EPYC).", "r²SCAN relaxation in a fixed cell, 2 runs (120 atoms, 16 k-points, spin-polarised, cell with vacuum): 14 min (8 steps) and 26 min (12 steps) on 32 vCPUs (AMD EPYC).", "r²SCAN single point, 6 runs (spin-polarised): from 2.6 min (60 atoms, 275 k-points) to 13 min (120 atoms, 22 k-points, cell with vacuum) on 16 vCPUs, summing to 34 min.", "r²SCAN single point (120 atoms, 22 k-points, spin-polarised, cell with vacuum): 8.8 min on 32 vCPUs (AMD EPYC).", "Together these used 40 vCPU-hours.", "These runs were for 4 cuts of its faces together."]}}